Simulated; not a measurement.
{"formula": "K3La3HfS8", "space_group": "R-3m", "property": "band gap", "method": {"name": "HSE06, without phonons or spin–orbit coupling, but for the values that name the coupling", "program": "dft", "known_error": "In our tests on 150 semiconductors to which it gave 1 to 4 eV, HSE06 missed the measured gap by 0.3 eV on average, and was up to about 1 eV too narrow in ionic ones."}, "notes": ["The change that spin–orbit coupling makes to the gap is from HSE06 made self-consistent with it."], "values": {"band_gap_eV": 3.01, "gap_type": "direct", "valence_top_at": "Γ", "conduction_bottom_at": "Γ", "least_direct_gap_eV": 3.01, "band_gap_with_spin_orbit_eV": 2.96, "least_direct_gap_with_spin_orbit_eV": 2.96}, "structure": {"cell": {"a": 8.288, "c": 22.039}, "sites": [["K", "9d", 0.5, 0, 0.5], ["La", "9e", 0.5, 0, 0], ["Hf", "3a", 0, 0, 0], ["S", "6c", 0, 0, 0.262], ["S", "18h", 0.1501, 0.8499, 0.0653]], "relaxed_in": "r²SCAN+rVV10", "starting_structure": "a calculated one from the Alexandria database"}, "ground_state": {"method": "r²SCAN+rVV10", "program": "dft", "energy_above_hull_meV_per_atom": 32, "band_gap_eV": 2.49, "band_gap_with_spin_orbit_eV": 2.44, "magnetic_order": "none"}, "run_times": {"this_property": ["HSE06 single point with band energies (15 atoms, 25 k-points, bands at 4 k-points): 49 s on 16 vCPUs (Intel Xeon).", "HSE06 single point (15 atoms, 2×2×2 k-mesh): 7 s on 16 vCPUs (Intel Xeon).", "HSE06+SOC single point (15 atoms, 2×2×2 k-mesh): 55 s on 16 vCPUs (Intel Xeon).", "Together these used 30 vCPU-minutes."]}}